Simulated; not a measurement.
{"formula": "Y3NpPu2N6", "space_group": "C2/m", "property": "magnetic ground state among collinear orders", "method": {"name": "r²SCAN", "program": "dft", "known_error": "On compounds of Ce, Yb and the actinides in our tests, it told rightly whether a magnet has a net moment or is an antiferromagnet in 29 of 41, and gave moments to 30 of 43 that have no magnetic order."}, "notes": ["The moments are spins alone, and a site's is that within a sphere whose radius is about 0.4 of its atom's shortest bond.", "A label such as N1 counts that element's sites, in the structure's order.", "The values with spin–orbit coupling rest on a further run, with no atom moved and the spins started along c. All the others leave it out. A small change in an actinide's spin doesn't show that the coupling matters little.", "A partly filled 5f shell has several states in r²SCAN, and a calculation can end in one that is up to 0.1 eV per atom above the lowest, with another gap and another ranking of the magnetic orders. In our tests, r²SCAN's volumes for metals with moments on uranium, plutonium or americium ran from 6% too small to 15% too large.", "The moments on neptunium and plutonium are the spins alone, without the orbital moment, which opposes the spin and is usually as large or larger. The real moments on neptunium and plutonium, and their order, may be quite different, and in many such metals they vanish. With five 5f electrons plutonium's real moment is about 1 μB at most, and with six it is zero, so a larger spin here doesn't mean a larger real moment.", "The fillings of the 5f orbitals in these states weren't compared, so some of the difference between them may not be a coupling of the spins.", "DFT can miss strong correlation in the 5f bands of neptunium and plutonium, so the real states at the Fermi level may be quite different.", "r²SCAN can give a metal moments that are too large, or that the real one lacks, and can choose the wrong order."], "caution": "Some of these results are doubtful; see the notes after them.", "structure": {"cell": {"a": 6.022, "b": 10.431, "c": 6.052, "beta": 109.35}, "sites": [["Y", "2a", 0, 0, 0], ["Y", "4g", 0, 0.3319, 0], ["Np", "2d", 0, 0.5, 0.5], ["Pu", "4h", 0, 0.1665, 0.5], ["N", "4i", 0.2526, 0, 0.7484], ["N", "8j", 0.2484, 0.3348, 0.7496]], "relaxed_in": "r²SCAN", "starting_structure": "a calculated one from the Alexandria database"}, "values": {"magnetic_order": "antiferromagnetic", "kind_of_order_is_decided_in_this_method": true, "net_moment_μB_per_formula_unit": 0.0, "site_moments_μB": {"Np": [2.93, -2.93], "Pu": [4.22, -4.22], "N1": [0.12, -0.12], "N2": [0.12, -0.12]}, "with_spin_orbit": {"sizes_of_spin_moments_μB": {"Np": 2.76, "Pu": 4.0}}, "without_it_on_the_same_k_points": {"sizes_of_spin_moments_μB": {"Np": 2.93, "Pu": 4.22}}, "list_of_orders": [{"order": "the ground state's order (spins opposed in none of the Pu–Pu pairs at 3.48 Å, none of the Np–Np pairs at 6.03 Å, all at 6.06 Å and all of the Np–Pu pairs at 6.06 Å)", "energy_meV_per_magnetic_atom": -53}, {"order": "parallel spins", "energy_meV_per_magnetic_atom": 0}, {"order": "spins opposed in 2/3 of the Pu–Pu pairs at 3.48 Å, 2/3 of the Np–Np pairs at 6.03 Å, all at 6.06 Å and half of the Np–Pu pairs at 6.06 Å", "energy_meV_per_magnetic_atom": 52}, {"order": "Np opposed to Pu (spins opposed in none of the Pu–Pu pairs at 3.48 Å, none of the Np–Np pairs at 6.03 Å, none at 6.06 Å and all of the Np–Pu pairs at 6.06 Å)", "energy_meV_per_magnetic_atom": 73}, {"order": "spins opposed in all of the Pu–Pu pairs at 3.48 Å, none of the Np–Np pairs at 6.03 Å, none at 6.06 Å and half of the Np–Pu pairs at 6.06 Å", "energy_meV_per_magnetic_atom": 127}]}, "ground_state": {"method": "r²SCAN", "program": "dft", "energy_above_hull_meV_per_atom": 7}, "notes_on_the_results": {"notes": ["By their coarse meshes of k-points, the list's energies can be several meV off.", "Spins are parallel out to 6.02 Å, and opposed in all of the Np–Np pairs at 6.05 Å and in all of the Np–Pu pairs at 6.05 Å. The spins form alternating (001) layers, 5.7 Å apart.", "This is the lowest state found from 13 collinear starts. The list's distances and energies, per Np or Pu atom, are from rougher runs with fewer k-points, on the structure relaxed from parallel spins. With the two compared states relaxed and with the full k-points, this state lies 54 meV per Np or Pu atom below parallel spins. The list leaves out further states, from +52 up."]}}